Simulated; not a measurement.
{"material": "amorphous In₅₄Zn₂₉Al₁₁Ga₆ oxide", "family": "amorphous oxide semiconductors", "design": {"base": "In", "second": "Ga", "second_percent": 6, "third": "Al", "third_percent": 11, "fourth": "Zn", "fourth_percent": 29}, "nominal_atomic_percent": {"Al": 4.67, "Ga": 2.55, "In": 22.93, "O": 57.54, "Zn": 12.31}, "method": "One cell of this glass, which learned potentials quenched from the melt and DFT then relaxed. One cell's values scatter about the glass's. Springs kept the hot anions from pairing. So fast a quench leaves more disorder than a real glass has, and the composition may really crystallise or unmix. VASP then calculated the cells in r²SCAN+rVV10 at one k-point, without spin. A cell counts as relaxed if no force is over 0.15 eV/Å. A learned potential proposes how the ions follow a strain or a field, and directions in which it slides are pinned. That can leave one cell's modulus a fifth too high. The moduli are Voigt's averages, an upper bound. Neighbours are counted within 1.32 times the cation's usual distance to its three nearest anions, and their means are over the cations. The mean bond length averages each kind of bond's median. The formation energy is from the elements' crystals and molecules, whose runs had their own cutoff and k-meshes, with no correction. The electrons' responses are plain r²SCAN's. The spectrum is of independent electrons on a finer mesh, with the empty bands raised by HSE06's shift. Tauc's line is fitted where α is 30,000 to 200,000 per cm, and no gap is given where it ends well below the cells' lowest transitions. The index is at 633 nm, from ε∞ in a finite field, with that spectrum's dispersion.", "check_against_measurements": {"summary": "Against measurements on dense films and bulk glasses of oxides and oxynitrides, this method's mean error, and its root-mean-square error in a change, were: density 1% low and 5% (45 cases); Young's modulus 18% low and 21% (29 cases); index 1% high and 3% (34 cases); dielectric constant κ 3% low and 37% (76 cases); Tauc gap 13% low and 23% (31 cases, and 1 with no value). Over amorphous materials of all sorts, they were 1% high and 2% for 50 bond lengths, and 1% high and 13% for 53 coordination numbers. No formation energy or thermal conductivity was compared.", "properties": {"density": {"bar": "met", "least_change_taken_as_resolved": "12%"}, "Young's modulus": {"bar": "missed, with an error in a change of 21% (23% among films), against a bar of 11% and 64% for predicting no change", "least_change_taken_as_resolved": "26%"}, "refractive index": {"bar": "missed, with an error in a change of 4.1% among films, against a bar of 3.5% and 19% for predicting no change", "least_change_taken_as_resolved": "7%"}, "dielectric constant κ": {"bar": "missed, with an error in a change of 37% (45% among films), against a bar of 15% and 90% for predicting no change", "least_change_taken_as_resolved": "57%"}, "mean bond length": {"bar": "missed, with an error in a change of 2.7% among films, against a bar of 2% and 22% for predicting no change", "least_change_taken_as_resolved": "4%"}, "mean coordination number": {"bar": "missed, with an error in a change of 13% (15% among films), against a bar of 10% and 69% for predicting no change", "least_change_taken_as_resolved": "17%"}}}, "atoms_in_the_cell": {"Al": 5, "Ga": 2, "In": 23, "O": 58, "Zn": 13}, "density_g_per_cm3": 6.325, "youngs_modulus_gpa": 111.644, "mean_coordination": 5.256, "mean_bond_length_angstrom": 2.083, "formation_energy_ev_per_atom": -1.913, "bulk_modulus_gpa": 119.846, "shear_modulus_gpa": 41.511, "failures": [], "structure_from_the_learned_potential": {"cubic_cell_side_angstrom": 10.767, "positions_angstrom": {"Al": [[8.49, 1.886, 0.406], [0.764, 0.9, 8.017], [2.852, 7.204, 3.259], [9.177, 9.71, 1.405], [0.085, 1.519, 2.064]], "Ga": [[0.673, 3.49, 10.72], [8.408, 3.782, 8.328]], "In": [[8.217, 5.958, 3.639], [5.631, 3.289, 1.589], [0.8, 6.075, 8.582], [3.949, 0.364, 7.377], [10.743, 0.058, 4.775], [5.813, 2.635, 9.358], [5.85, 7.632, 1.358], [2.613, 9.997, 2.15], [2.288, 5.328, 5.616], [5.856, 0.165, 2.286], [0.48, 4.67, 2.939], [7.169, 6.025, 6.654], [5.847, 8.78, 7.701], [5.106, 8.336, 4.726], [6.257, 10.246, 10.292], [3.059, 2.108, 3.958], [3.244, 5.697, 0.294], [8.776, 5.032, 0.569], [8.382, 0.324, 7.866], [2.917, 1.325, 10.473], [10.539, 3.172, 5.857], [8.171, 2.848, 3.519], [8.051, 8.998, 4.456]], "O": [[9.631, 9.422, 3.106], [0.728, 1.366, 6.292], [6.309, 0.243, 7.266], [4.173, 9.2, 6.422], [7.397, 4.495, 2.24], [1.709, 7.446, 10.151], [4.597, 9.83, 9.086], [4.838, 9.481, 1.078], [4.063, 6.383, 2.15], [3.855, 4.307, 6.625], [4.639, 7.187, 10.409], [2.154, 10.183, 0.077], [4.186, 1.565, 5.659], [9.056, 10.103, 6.008], [9.284, 7.295, 4.924], [9.84, 6.104, 2.081], [2.033, 10.398, 7.924], [7.244, 1.82, 1.806], [9.675, 0.597, 1.018], [9.898, 1.708, 3.663], [10.388, 4.772, 9.848], [5.627, 6.611, 7.967], [9.87, 3.048, 1.218], [10.252, 10.725, 8.729], [1.553, 3.51, 4.376], [3.88, 6.558, 4.735], [1.499, 2.179, 1.06], [6.551, 3.699, 7.761], [3.536, 8.819, 3.561], [6.742, 2.418, 4.861], [6.314, 10.136, 4.144], [9.918, 8.58, 0.274], [1.269, 2.252, 9.151], [7.529, 1.073, 9.804], [2.677, 4.988, 9.186], [10.301, 7.796, 8.357], [6.804, 8.026, 5.975], [0.945, 4.446, 7.033], [1.275, 0.556, 3.132], [7.515, 9.143, 8.916], [5.028, 1.55, 0.275], [2.254, 6.903, 7.161], [9.552, 4.323, 4.326], [3.886, 2.04, 8.663], [9.188, 2.414, 7.399], [8.683, 5.531, 7.876], [6.612, 5.15, 4.907], [5.157, 4.367, 10.623], [7.508, 6.652, 10.75], [3.941, 0.848, 2.614], [1.535, 8.087, 2.276], [1.418, 6.269, 3.966], [7.969, 3.437, 10.178], [6.736, 7.496, 3.23], [7.409, 9.66, 1.256], [1.459, 4.898, 1.092], [4.382, 3.619, 3.156], [0.786, 8.967, 5.403]], "Zn": [[0.153, 7.895, 3.804], [5.518, 3.431, 5.998], [3.358, 8.716, 10.174], [6.031, 5.897, 9.725], [8.73, 7.794, 9.596], [4.997, 5.305, 3.791], [10.035, 8.362, 6.576], [0.46, 7.208, 0.926], [2.555, 3.414, 7.986], [2.252, 8.783, 6.664], [0.499, 9.263, 9.645], [3.842, 5.942, 7.857], [6.062, 0.779, 5.441]]}}, "structure_relaxed_by_dft": {"cubic_cell_side_angstrom": 10.721, "positions_angstrom": {"Al": [[8.448, 1.876, 0.432], [0.76, 0.906, 7.967], [2.841, 7.161, 3.235], [9.118, 9.648, 1.384], [0.095, 1.503, 2.05]], "Ga": [[0.673, 3.443, 10.624], [8.546, 3.906, 8.434]], "In": [[8.175, 5.941, 3.649], [5.592, 3.258, 1.544], [0.797, 6.05, 8.534], [3.935, 0.366, 7.331], [10.696, 0.059, 4.743], [5.835, 2.63, 9.257], [5.835, 7.591, 1.322], [2.604, 9.935, 2.119], [2.28, 5.296, 5.581], [5.807, 0.14, 2.27], [0.466, 4.634, 2.901], [7.105, 5.953, 6.669], [5.819, 8.731, 7.678], [5.088, 8.283, 4.708], [6.226, 10.228, 10.224], [3.036, 2.083, 3.935], [3.203, 5.683, 0.268], [8.713, 5.019, 0.613], [8.341, 0.378, 7.821], [2.936, 1.284, 10.416], [10.473, 3.157, 5.814], [8.112, 2.837, 3.521], [8.016, 8.961, 4.45]], "O": [[9.579, 9.379, 3.085], [0.734, 1.372, 6.249], [6.262, 0.305, 7.292], [4.161, 9.16, 6.39], [7.334, 4.483, 2.251], [1.734, 7.332, 10.138], [4.555, 9.794, 9.045], [4.774, 9.415, 1.064], [4.036, 6.327, 2.126], [3.841, 4.269, 6.594], [4.623, 7.135, 10.336], [2.096, 10.119, 0.046], [4.181, 1.555, 5.612], [9.009, 10.092, 5.984], [9.263, 7.262, 4.923], [9.782, 6.098, 2.079], [2.022, 10.36, 7.886], [7.211, 1.799, 1.829], [9.633, 0.583, 1.01], [9.862, 1.716, 3.649], [10.248, 4.653, 9.707], [5.57, 6.598, 7.926], [9.834, 3.038, 1.233], [10.188, 0.004, 8.685], [1.55, 3.494, 4.336], [3.866, 6.512, 4.709], [1.506, 2.144, 1.038], [6.604, 3.834, 7.763], [3.517, 8.781, 3.552], [6.89, 2.399, 5.047], [6.283, 10.098, 4.132], [9.851, 8.525, 0.247], [1.27, 2.239, 9.1], [7.531, 1.084, 9.757], [2.615, 4.914, 9.143], [10.34, 7.814, 8.329], [6.789, 7.98, 5.959], [0.902, 4.453, 6.98], [1.273, 0.54, 3.11], [7.492, 9.098, 8.871], [5.052, 1.499, 0.233], [2.251, 6.864, 7.129], [9.508, 4.319, 4.297], [3.892, 2.039, 8.614], [9.192, 2.497, 7.438], [8.582, 5.728, 8.028], [6.592, 5.116, 4.899], [5.087, 4.317, 10.549], [7.445, 6.614, 0.008], [3.903, 0.864, 2.544], [1.531, 8.049, 2.25], [1.409, 6.226, 3.927], [7.89, 3.434, 10.204], [6.694, 7.465, 3.215], [7.35, 9.612, 1.242], [1.402, 4.858, 1.036], [4.439, 3.542, 3.194], [0.787, 8.935, 5.367]], "Zn": [[0.16, 7.851, 3.781], [5.523, 3.428, 5.983], [3.333, 8.654, 10.109], [6.016, 5.822, 9.656], [8.681, 7.672, 9.46], [4.991, 5.278, 3.747], [9.994, 8.333, 6.549], [0.436, 7.185, 0.917], [2.548, 3.374, 7.923], [2.239, 8.738, 6.642], [0.467, 9.281, 9.616], [3.817, 5.894, 7.844], [6.052, 0.773, 5.424]]}}, "run_times": ["melt and quench on the learned potential PET-MAD-S 1.6 (with VASP's single points, to correct its pressure), 6 runs (99 to 101 atoms): 1,870 to 4,480 s each on 16 vCPUs (AMD EPYC, Intel Xeon).", "r²SCAN+rVV10 relaxation in VASP, 6 runs (99 to 101 atoms): 2,033 to 7,296 s each on 16 vCPUs (AMD EPYC, Intel Xeon).", "r²SCAN response to a field in VASP, 4 runs (99 to 101 atoms): 2,438 to 3,031 s each on 16 vCPUs (AMD EPYC).", "r²SCAN+rVV10 force constants in VASP, 4 runs (99 to 101 atoms): 1,588 to 2,183 s each on 16 vCPUs (AMD EPYC, Intel Xeon).", "r²SCAN+rVV10 elastic constants in VASP, 6 runs (99 to 101 atoms): 2,505 to 3,896 s each on 16 vCPUs (AMD EPYC, Intel Xeon).", "HSE06 levels in VASP, 4 runs (99 to 101 atoms): 264 to 388 s each on 16 vCPUs (AMD EPYC, Intel Xeon).", "r²SCAN optical spectrum in VASP, 4 runs (99 to 101 atoms): 1,680 to 3,469 s each on 16 vCPUs (AMD EPYC)."]}